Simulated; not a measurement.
{"formula": "HfTa5Ru6", "space_group": "Cmmm", "property": "orbital make-up of the electronic states", "method": {"name": "r²SCAN, with Löwdin's projections of the states", "program": "our DFT code", "known_error": "In our tests on 61 crystals, our DFT code and VASP agreed within 0.05 eV on a centre and 1 point on a share nine times in ten, but another choice of orbitals often changes a share by 10 to 60% of itself, and typically moves a centre by 0.1 eV, or by 0.3 for an early metal's d and 0.7 for a metal's p."}, "notes": ["Our DFT code projects the states on free atoms' orbitals, made orthogonal by Löwdin's method, and our own script averages over energy, so counts and shares are approximate.", "A shell's centre is the mean energy of the middle 80% of its filled states, over all its element's atoms, and its marks are the means around their 10% and 90% points. Its count includes its share of the bonds, so a formally empty shell has one too.", "Energies are from the Fermi level, and states are counted down to −12 eV, or −17 for Hf 5d and Ta 5d. A shell may have gaps between its marks, so its centre is a mean and needn't be a level. Weight in a distant band can pull a mark far out, and the centre too.", "Densities of states are of both spins, and are converged to about 5%, except beside narrow peaks and in dips. Those at the Fermi level are averaged over about 0.1 eV, so beside a steep edge they take in its tail.", "The rest of the states lies in shells that aren't named, such as most elements' outer s, or in no orbital, as between the atoms. Most metals' empty p shells aren't projected on, so their neighbours' counts and shares take in part of that weight.", "These states are calculated without spin–orbit coupling, which would split Hf 5d and Ta 5d."], "structure": {"cell": {"a": 4.363, "b": 13.075, "c": 6.713}, "sites": [["Hf", "2a", 0, 0, 0], ["Ta", "2d", 0, 0, 0.5], ["Ta", "4i", 0, 0.3262, 0], ["Ta", "4j", 0, 0.3347, 0.5], ["Ru", "4l", 0, 0.5, 0.2552], ["Ru", "8n", 0, 0.168, 0.2681]], "relaxed_in": "r²SCAN", "starting_structure": "a calculated one from the Alexandria database"}, "values": {"filled_shells": {"Hf 5d": {"electrons_per_atom": 2.9, "centre_eV": -3.18, "lower_mark_eV": -5.3, "upper_mark_eV": -0.8}, "Ta 5d": {"electrons_per_atom": 3.8, "centre_eV": -3.46, "lower_mark_eV": -5.5, "upper_mark_eV": -0.8}, "Ru 4d": {"electrons_per_atom": 7.3, "centre_eV": -3.37, "lower_mark_eV": -5.3, "upper_mark_eV": -1.5}}, "states_at_the_fermi_level_per_eV_per_atom": 0.94, "mean_states_per_eV_per_atom_in_ranges_from_the_fermi_level": {"−1.5 to 0 eV": 0.44, "−0.3 to 0 eV": 0.82, "0 to 0.3 eV": 0.79, "0 to 1.5 eV": 1.12}, "shares_at_the_fermi_level_percent": {"Ta 5d": 46, "Ru 4d": 38, "Hf 5d": 6, "the rest": 10}, "states_at_the_fermi_level_per_eV_per_atom_of_its_element": {"Hf 5d": 0.67, "Ta 5d": 1.02, "Ru 4d": 0.71}}, "ground_state": {"method": "r²SCAN", "program": "our DFT code", "energy_above_hull_meV_per_atom": 75, "magnetic_order": "none"}, "notes_on_the_results": {"notes": ["Within 1.5 eV of the Fermi level the density of states, per eV and atom and averaged over about 0.1 eV, is highest (1.39) at +1.20 eV. Within 1.5 eV of the Fermi level it is lowest (0.22) at −0.80 eV."]}, "run_times": {"this_property": ["Our DFT code, r²SCAN single point with density of states (12 atoms, 486 k-points, 2,560-point k-mesh for the density of states): 44 s on 16 vCPUs (AMD EPYC)."]}}